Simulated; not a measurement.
{"formula": "FeGa2Cl6", "space_group": "C2/c", "property": "orbital make-up of the electronic states", "method": {"name": "r²SCAN+U+rVV10 (U = 2.5 eV on Fe), with Löwdin's projections of the states", "program": "our DFT code", "known_error": "In our tests on eleven compounds of Cr to Ni, VASP's U, which acts on other orbitals than our DFT code's, gave the d states 1 to 9 points more of the valence edge, in one made the lowest empty state another band's, and moved the d states' centre up by up to 0.4 eV and the anion's p down by up to 0.6 in the five where those were compared, while another choice of orbitals often changes a share by 10 to 60% of itself."}, "notes": ["Our DFT code projects the states on free atoms' orbitals, made orthogonal by Löwdin's method, and our own script averages over energy, so counts and shares are approximate.", "A shell's centre is the mean energy of the middle 80% of its filled states, over all its element's atoms, and its marks are the means around their 10% and 90% points. Its count includes its share of the bonds, so a formally empty shell has one too.", "Energies are from the valence-band top, and states are counted down to −12 eV, or −17 for Ga 4s, Ga 4p and Cl 3p. A shell may have gaps between its marks, so its centre is a mean and needn't be a level. Weight in a distant band can pull a mark far out, and the centre too.", "The U lowers the filled states of the shell that it acts on and raises the empty ones, so these figures depend on its size.", "The shares of the highest filled and the lowest empty state are means over any states that are degenerate with them. Those within 0.3 eV can differ, since a flatter band nearby can outweigh that state.", "The rest of the states lies in shells that aren't named, such as most elements' outer s, or in no orbital, as between the atoms. Most metals' empty p shells aren't projected on, so their neighbours' counts and shares take in part of that weight.", "The remaining notes are on the crystal's structure and ground state.", "In our tests on five chlorides and bromides, the gap in r²SCAN with a U was up to 1.5 eV too narrow.", "r²SCAN+U+rVV10 can choose the wrong magnetic order, or give one to a crystal that really has none."], "caution": "The crystal's structure or ground state is in some doubt; see the notes after the results.", "structure": {"cell": {"a": 13.828, "b": 10.588, "c": 6.243, "beta": 100.64}, "sites": [["Fe", "4e", 0, 0.0587, 0.25], ["Ga", "8f", 0.0876, 0.4197, 0.2599], ["Cl", "8f", 0.1013, 0.0912, 0.5894], ["Cl", "8f", 0.172, 0.4245, 0.6142], ["Cl", "8f", 0.13, 0.2488, 0.1109]], "relaxed_in": "r²SCAN+U+rVV10 (U = 2.5 eV on Fe)", "starting_structure": "a calculated one from the Alexandria database"}, "values": {"filled_shells": {"Fe 3d": {"electrons_per_atom": 6.2, "centre_eV": -3.43, "lower_mark_eV": -5.2, "upper_mark_eV": -0.3}, "Ga 4s": {"electrons_per_atom": 0.9, "centre_eV": -6.72, "lower_mark_eV": -11.8, "upper_mark_eV": -2.0}, "Ga 4p": {"electrons_per_atom": 1.5, "centre_eV": null, "lower_mark_eV": null, "upper_mark_eV": -1.8}, "Cl 3p": {"electrons_per_atom": 5.4, "centre_eV": -3.16, "lower_mark_eV": -5.5, "upper_mark_eV": -1.4}}, "shares_within_0.3_eV_of_the_valence_band_top_percent": {"Fe 3d": 81, "Cl 3p": 18, "the rest": 1}, "shares_within_0.3_eV_of_the_conduction_band_bottom_percent": {"Ga 4s": 48, "Cl 3p": 31, "Ga 4p": 9, "Fe 3d": 2, "the rest": 11}, "shares_of_the_highest_filled_state_percent": {"Fe 3d": 80, "Cl 3p": 19, "the rest": 1}, "shares_of_the_lowest_empty_state_percent": {"Ga 4s": 47, "Cl 3p": 30, "Ga 4p": 11, "the rest": 12}}, "ground_state": {"method": "r²SCAN+U+rVV10", "program": "our DFT code", "energy_above_hull_meV_per_atom": 55, "magnetic_order": "antiferromagnetic"}, "notes_on_the_results": {"notes": ["Part of Ga 4p lies far down, among the s bands, which pull its lower mark down to −15.8 eV, and can pull its centre too, which comes out at −5.93 eV, so neither is given as a value.", "The remaining notes are on the crystal's structure and ground state.", "The crystal's relaxation moved far from the starting structure.", "In its magnetic order, a distortion shifts atoms by up to 0.02 Å, which is averaged out in the structure that is given.", "The electrons with a U may settle in several states, and this is the lowest that a search found in this cell."]}, "run_times": {"this_property": ["Our DFT code, r²SCAN+U+rVV10 single point with density of states (36 atoms, 3×3×3 k-mesh, 252-point k-mesh for the density of states, spin-polarised): 7.8 min on 16 vCPUs (Intel Xeon)."]}}